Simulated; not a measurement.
{"formula": "AgZnPS4", "space_group": "Pna2_1", "property": "Pockels effect", "method": {"name": "r²SCAN perturbation theory for χ⁽²⁾, the Raman tensors, the Born charges and the vibrations at Γ, in a clamped cell at 0 K and at low optical frequency", "program": "The DFT code, with our own scripts for combining those by Veithen, Gonze and Ghosez's formula", "known_error": "In our tests on ten bulk crystals with gaps over 1.5 eV in r²SCAN, a main entry was typically 16% from the measured one and 0.6 to 1.3 times it, but three or four times off against films of AlN and GaN, and other entries were rougher."}, "notes": ["r is in Voigt's notation, with x, y and z along a, b and c. Symmetry gives the entries that aren't listed, and all change sign in the inverted crystal.", "Each largest value is over all polarisations of the light and directions of the field. The field's sense, which isn't given, is the one that makes r positive, and its parts' signs follow that.", "A field E changes the refractive index n by −n³rE/2.", "The remaining notes are on the crystal's structure and ground state.", "r²SCAN puts Cu's and Ag's filled d levels too high, so such a compound's gap is typically 0.6 to 1.1 eV too narrow, and can close."], "values": {"largest_r_pm_per_V": 3.25, "largest_n3r_pm_per_V": 46.4, "largest_n3r_over_the_permittivity_along_the_field_pm_per_V": 5.32, "of_the_largest_r": {"light_polarised": "along c", "field": "along c", "electrons_part_pm_per_V": 2.3, "ions_part_pm_per_V": 0.95, "clamped_permittivity_along_the_field": 8.73, "vibrations_that_give_most": [{"frequency_cm-1": 333, "part_pm_per_V": 0.33, "kinetic_energy": "88% on S"}, {"frequency_cm-1": 173, "part_pm_per_V": 0.31, "kinetic_energy": "66% on S, 16% on P and 15% on Zn"}, {"frequency_cm-1": 151, "part_pm_per_V": 0.27, "kinetic_energy": "53% on S, 28% on Zn and 16% on P"}]}, "r_pm_per_V": {"r33": -3.25, "r51": 2.02, "r23": 1.72, "r13": 1.71, "r42": 1.59}, "electrons_parts_pm_per_V": {"r33": -2.3, "r51": 1.27, "r23": 0.99, "r13": 1.33, "r42": 1.0}, "ions_parts_pm_per_V": {"r33": -0.95, "r51": 0.75, "r23": 0.73, "r13": 0.38, "r42": 0.59}, "refractive_indices_for_light_polarised": {"along a": 2.369, "along b": 2.433, "along c": 2.427}}, "structure": {"cell": {"a": 12.589, "b": 7.609, "c": 6.117}, "sites": [["Ag", "4a", 0.0731, 0.2195, 0], ["Zn", "4a", 0.1589, 0.4846, 0.4966], ["P", "4a", 0.0952, 0.7314, 0.9945], ["S", "4a", 0.0624, 0.2326, 0.4133], ["S", "4a", 0.113, 0.7482, 0.3295], ["S", "4a", 0.168, 0.9465, 0.8549], ["S", "4a", 0.1696, 0.5099, 0.881]], "relaxed_in": "r²SCAN", "starting_structure": "a measured one from the Crystallography Open Database"}, "ground_state": {"method": "r²SCAN", "program": "dft", "energy_above_hull_meV_per_atom": 0, "magnetic_order": "none"}, "notes_on_the_results": {"notes": ["The electrons' response keeps r²SCAN's own gap, which is about 2.6 eV on its k-mesh, though a mesh can miss the band edges. The cell is clamped, as above its acoustic resonances, so the part that a piezoelectric strain adds is left out.", "The product n³r is largest for about the same light and field as r.", "The ratio of n³r to the clamped permittivity along the field is largest for about the same light and field as r."]}, "run_times": {"this_property": ["r²SCAN DFPT Raman tensors and χ⁽²⁾ with their ground state (28 atoms, 24 k-points, 90-point k-mesh for the density and further k-points of its own for the field's response): 7.8 min on 16 vCPUs (AMD EPYC).", "r²SCAN DFPT Γ-point phonons, permittivity and Born charges with their ground state (28 atoms, 36 k-points, further k-points of its own for the field's response): 5.1 min on 16 vCPUs (AMD EPYC).", "Together these used 3.4 vCPU-hours."]}}